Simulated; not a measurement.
{"material": "ZrO2 with Mg on 6.25% of the cation sites and compensating vacancies on 3.12% of the O sites, as a (111) film at 0% biaxial strain", "series": ["ZrO2 with n Mg on cation sites and n anion vacancies, in a cell of 32 formula units, as a (111) film at 0% strain: the number n changes", "Fluorite oxides with 2 Mg on cation sites and 2 anion vacancies, in a cell of 32 formula units, as a (111) film at 0% strain: the host changes", "ZrO2 with 2 X on cation sites and 2 anion vacancies, in a cell of 32 formula units, as a (111) film at 0% strain: the element X changes", "ZrO2 with 2 Mg on cation sites and 2 anion vacancies, in a cell of 32 formula units, as a (111) film: the strain changes"], "method": "Plane-wave PAW DFT in our DFT code, with static nuclei, in a neutral periodic cell of 32 formula units, Zr30Mg2O62. Structures were searched with the learned potential PET-MAD, which also proposed the steps, and relaxed on r²SCAN+rVV10's forces at the k-point (¼, ¼, ¼). Values in r²SCAN, PBEsol and LDA are each relaxed again in that functional, on its own lattice, and HSE06's are single points on the r²SCAN+rVV10 structures. Energies, gaps and charges are taken on four k-points that include Γ, after a search for lower electronic states, which also tries spin in the main method, and in the others if the gap is narrow. A gap is between the last filled and the first empty level there, a defect's included. The smooth cutoff is centred at 570 eV, or 510 eV in HSE06. The film is a bulk cell with no surfaces, whose plane is held at this strain from the same composition's stress-free polar phase (positive is tensile). It can stretch and shear out of that plane. The polar phase's long axis is a, its polar and spacer layers alternate along b, and its polar axis is c. Space groups are those of the pure oxides. The starting state was tested for a plateau by relaxing its atoms further, towards 0.001 eV/Å, and then its cell if they moved, and any fall of over 0.5 meV per formula unit was kept. The reversed states and any minimum on a route weren't tested so. The cations are in one fixed quasi-random arrangement. Coordinations are Hoppe's effective ones, with their weighted bond lengths. The dopants' and vacancies' sites aren't searched again in the reversed state, so it can differ in energy. Uniform reversal is a climbing elastic band on which the rows of anions along c are held in step, as is the ions' net shift along a and b. The atoms are otherwise free. A barrier is its top over the starting state. That top wasn't tested for a second unstable direction, so a lower way may lie beside it. The polarisation is half the charge that a reversal moves along c, by Berry phases. Those phases, and the images' and the reversed state's energies, are at (¼, ¼, ¼). The steepest slope is the field along c at which the band's own path would run downhill throughout. Nothing is relaxed in a field, so it only estimates the intrinsic coercive field. Real films switch by nuclei and moving walls, at lower fields. The free path holds no atoms, and its barrier depends on the cell's size. It was searched with PET-MAD, on which its way between the saddles rests. The other methods have only the saddle that is highest in the main one.", "known_errors": ["The checks against measurements give mean differences, for r²SCAN+rVV10 unless another method is named. Our marks were set beforehand. A value's is in brackets, and changes between compositions or stresses have to be within 50% of their size, with 80% going the right way.", "The polarisation by the tetragonal route, against spontaneous ones inferred from Y-doped HfO2 films: 12% off on 3 values (mark 20%). This met our marks.", "That polarisation, against √3 times the remanent one of (111) HfO2 films with Ce, Y or Zr: 2.1 times as large on 5 values (mark 20%); the changes are 46% off; 2 of 2 go the right way. This missed our marks. A remanent value counts only the part of a film that is polar and switches.", "The steepest slope of a uniform reversal's energy against its polarisation, on the route where it's least, against the coercive fields along c of (111) HfO2 films with Ce, Y or Zr: 7.7 times as large on 5 values (mark 50%). This missed our marks. Films switch by nuclei and moving walls.", "Barriers have no measured values. Other dopants weren't checked, nor the effects of vacancies or strain.", "VASP's r²SCAN+rVV10 differs by 4% on 22 barriers (of 74 meV per formula unit on average).", "In undoped crystals, on 24 barriers (of 106 meV per formula unit on average), the differences from the RPA are 5% for r²SCAN+rVV10, 7% for r²SCAN, 5% for PBEsol, 9% for LDA and 12% for HSE06.", "The free path is searched twice, the second time harder, and the lower sound one is kept. ", "Our DFT code warns that the Berry phases' mesh is coarse, but 2×2×4 k-points changed 15 polarisations by 0.3% at most.", "Another quasi-random arrangement of the dopants changed 48 uniform barriers by 11% on average, and 37 meV per formula unit at most."], "starting_state": {"r²SCAN+rVV10": {"a_b_c_A": [5.235, 5.046, 5.101], "angles_deg": [90.2, 90.0, 90.3], "volume_per_cation_site_A3": 33.68, "by_element": {"Mg": {"coordination": 5.4, "bond_A": 2.087, "bader_charge_e": 1.77}, "Zr": {"coordination": 6.6, "bond_A": 2.136, "bader_charge_e": 2.68}, "O": {"coordination": 3.4, "bond_A": 2.134, "bader_charge_e": -1.35}}, "mean_anion_shifts_from_fluorite_A": {"tetragonal_along_a": 0.319, "polar_along_c": 0.234, "antipolar_along_c": 0.234}, "mean_stress_in_the_plane_GPa": -1.3}, "gap_eV": {"r²SCAN+rVV10": 4.17, "HSE06": 5.27}}, "uniform_reversal": {"by the tetragonal structure": {"motion": "The threefold oxygens go back through their fluorite sites, and the same layers end polar.", "barrier_meV_per_formula_unit": {"r²SCAN+rVV10": 13.5, "r²SCAN": 14.9, "PBEsol": 14.2, "HSE06": 15.9}, "polarisation_uC_per_cm2": {"r²SCAN+rVV10": 43.9, "r²SCAN": 42.8, "PBEsol": 45.1}, "steepest_slope_as_a_field_there_and_back_MV_per_cm": {"r²SCAN+rVV10": [6.2, 4.9], "r²SCAN": [6.1, 5.3], "PBEsol": [6.8, 5.8]}, "reversed_state's_energy_meV_per_formula_unit": {"r²SCAN+rVV10": 0.8, "r²SCAN": 1.0, "PBEsol": 0.8}, "r²SCAN+rVV10": {"tetragonal_minimum": "a distorted one, in which only 67% of the Hf and Zr that could have eight bonds keep them", "note": "A structure on the way lies below both polar states, so they're only metastable against it.", "polarisation_normal_to_the_film_uC_per_cm2": 25.4, "anions'_mean_travel_against_the_cations_A": 0.481, "effective_charge_of_an_anion_over_that_travel_e": -1.98, "images": {"charge_switched_uC_per_cm2": [0.0, 6.0, 13.0, 20.6, 30.2, 38.8, 45.4, 52.0, 60.3, 68.3, 75.6, 82.0, 87.9], "energy_meV_per_formula_unit": [0.0, 3.5, 9.2, 10.9, 7.0, -1.3, -6.0, -0.1, 9.5, 13.5, 10.8, 4.5, 0.8], "largest_force_left_eV_per_A": 0.05}}, "top": {"r²SCAN+rVV10": {"a_b_c_A": [5.219, 5.098, 5.088], "angles_deg": [89.7, 90.3, 89.9], "volume_per_cation_site_A3": 33.84, "by_element": {"Mg": {"coordination": 5.1, "bond_A": 2.072, "bader_charge_e": 1.77}, "Zr": {"coordination": 6.4, "bond_A": 2.139, "bader_charge_e": 2.69}, "O": {"coordination": 3.3, "bond_A": 2.136, "bader_charge_e": -1.36}}, "mean_anion_shifts_from_fluorite_A": {"tetragonal_along_a": 0.283, "polar_along_c": -0.135, "antipolar_along_c": -0.102}, "mean_stress_in_the_plane_GPa": 1.1}, "gap_eV": {"r²SCAN+rVV10": 4.37, "HSE06": 5.49}}}, "with the layers changing roles": {"motion": "The spacer layers turn polar as the polar ones turn into spacers. Halfway is the Pbcn structure, or the tetragonal one where the antipolar shift vanishes.", "barrier_meV_per_formula_unit": {"r²SCAN+rVV10": 29.5, "r²SCAN": 28.6, "PBEsol": 29.7, "HSE06": 29.9}, "polarisation_uC_per_cm2": {"r²SCAN+rVV10": 43.2, "r²SCAN": 41.6, "PBEsol": 44.2}, "steepest_slope_as_a_field_there_and_back_MV_per_cm": {"r²SCAN+rVV10": [6.4, 2.3], "r²SCAN": [5.0, 2.2], "PBEsol": [6.0, 2.1]}, "reversed_state's_energy_meV_per_formula_unit": {"r²SCAN+rVV10": 25.6, "r²SCAN": 24.7, "PBEsol": 26.1}, "antipolar_shift_near_halfway_A": {"r²SCAN+rVV10": 0.02, "r²SCAN": 0.02, "PBEsol": 0.01}, "r²SCAN+rVV10": {"polarisation_normal_to_the_film_uC_per_cm2": 25.0, "anions'_mean_travel_against_the_cations_A": 0.473, "effective_charge_of_an_anion_over_that_travel_e": -1.98, "images": {"charge_switched_uC_per_cm2": [0.0, 7.8, 15.4, 23.2, 31.9, 39.6, 42.0, 47.2, 52.9, 61.0, 68.0, 74.3, 86.4], "energy_meV_per_formula_unit": [0.0, 3.7, 7.5, 8.4, 7.1, 4.0, 4.1, 4.3, 9.9, 20.7, 27.3, 29.6, 25.6], "largest_force_left_eV_per_A": 0.05}}, "top": {"r²SCAN+rVV10": {"a_b_c_A": [5.23, 5.096, 5.078], "angles_deg": [89.9, 90.3, 89.8], "volume_per_cation_site_A3": 33.84, "by_element": {"Mg": {"coordination": 5.2, "bond_A": 2.083, "bader_charge_e": 1.77}, "Zr": {"coordination": 6.3, "bond_A": 2.131, "bader_charge_e": 2.68}, "O": {"coordination": 3.3, "bond_A": 2.132, "bader_charge_e": -1.36}}, "mean_anion_shifts_from_fluorite_A": {"tetragonal_along_a": 0.307, "polar_along_c": -0.168, "antipolar_along_c": 0.162}, "mean_stress_in_the_plane_GPa": -0.2}, "gap_eV": {"r²SCAN+rVV10": 4.13, "HSE06": 5.24}}}, "across the cation planes": {"motion": "The threefold oxygens go on through a plane of cations, by the Pbcm structure. That moves charge the opposite way to the other two routes.", "barrier_meV_per_formula_unit": {"r²SCAN+rVV10": 152.2, "r²SCAN": 160.8, "PBEsol": 151.8, "HSE06": 178.0}, "polarisation_uC_per_cm2": {"r²SCAN+rVV10": 72.3, "r²SCAN": 72.7, "PBEsol": 71.7}, "steepest_slope_as_a_field_there_and_back_MV_per_cm": {"r²SCAN+rVV10": [17.5, 15.0], "r²SCAN": [17.8, 15.3], "PBEsol": [17.8, 15.5]}, "reversed_state's_energy_meV_per_formula_unit": {"r²SCAN+rVV10": 21.2, "r²SCAN": 21.8, "PBEsol": 20.5}, "r²SCAN+rVV10": {"polarisation_normal_to_the_film_uC_per_cm2": 41.8, "anions'_mean_travel_against_the_cations_A": 0.785, "effective_charge_of_an_anion_over_that_travel_e": -2.0, "images": {"charge_switched_uC_per_cm2": [0.0, 9.3, 21.3, 35.4, 52.8, 71.1, 91.2, 108.3, 123.1, 135.1, 144.5], "energy_meV_per_formula_unit": [0.0, 7.6, 40.4, 90.5, 134.0, 152.2, 138.5, 103.5, 59.8, 28.7, 21.2], "largest_force_left_eV_per_A": 0.07}}, "top": {"r²SCAN+rVV10": {"a_b_c_A": [5.269, 5.006, 5.048], "angles_deg": [91.2, 90.2, 90.3], "volume_per_cation_site_A3": 33.29, "by_element": {"Mg": {"coordination": 5.3, "bond_A": 2.079, "bader_charge_e": 1.77}, "Zr": {"coordination": 6.0, "bond_A": 2.122, "bader_charge_e": 2.67}, "O": {"coordination": 3.1, "bond_A": 2.11, "bader_charge_e": -1.35}}, "mean_anion_shifts_from_fluorite_A": {"tetragonal_along_a": 0.338, "polar_along_c": 0.61, "antipolar_along_c": 0.61}, "mean_stress_in_the_plane_GPa": 0.3}, "gap_eV": {"r²SCAN+rVV10": 3.51, "HSE06": 4.61}}}}, "easiest_uniform_route": {"r²SCAN+rVV10": "by the tetragonal structure", "r²SCAN": "by the tetragonal structure", "PBEsol": "by the tetragonal structure", "HSE06": "by the tetragonal structure"}, "lowest_free_path_found": {"search": "PET-MAD relaxed 14 paths, towards 3 reversed states. The one that was kept, by its r²SCAN+rVV10 top, began as the route by the tetragonal structure, taken as a moving front. It has 2 high summits in PET-MAD, of which r²SCAN+rVV10 refined 1.", "barrier_meV_per_formula_unit": {"r²SCAN+rVV10": 10.3, "r²SCAN": 11.6, "PBEsol": 10.7, "HSE06": 12.5}, "r²SCAN+rVV10": {"barrier_eV_per_cell": 0.33, "barrier_over_the_lowest_uniform_one": 0.76, "rows_of_oxygen_at_the_top": {"under a fifth of the way": 0, "on their way": 6, "over four fifths of the way": 2}}, "top": {"r²SCAN+rVV10": {"a_b_c_A": [5.223, 5.099, 5.089], "angles_deg": [89.7, 90.3, 89.8], "volume_per_cation_site_A3": 33.88, "by_element": {"Mg": {"coordination": 5.2, "bond_A": 2.08, "bader_charge_e": 1.77}, "Zr": {"coordination": 6.4, "bond_A": 2.14, "bader_charge_e": 2.69}, "O": {"coordination": 3.3, "bond_A": 2.138, "bader_charge_e": -1.36}}, "mean_anion_shifts_from_fluorite_A": {"tetragonal_along_a": 0.285, "polar_along_c": -0.144, "antipolar_along_c": -0.114}, "mean_stress_in_the_plane_GPa": 1.4}, "gap_eV": {"r²SCAN+rVV10": 4.34, "HSE06": 5.46}}}, "changes": {"from": "ZrO2 with Mg on 6.25% of the cation sites and compensating vacancies on 3.12% of the O sites, stress-free", "the barrier to uniform reversal by the tetragonal structure, in meV per formula unit": {"r²SCAN+rVV10": 1.8, "r²SCAN": 2.0, "PBEsol": 2.1, "HSE06": 2.9, "methods_agree_on_the_sign": "too close to tell among these, but the polar phase isn't kept in LDA", "note": "The other case's record lists a doubt on this."}, "the barrier to uniform reversal with the layers changing roles, in meV per formula unit": {"r²SCAN+rVV10": 0.6, "r²SCAN": 0.4, "PBEsol": 0.5, "HSE06": 1.2, "methods_agree_on_the_sign": "too close to tell among these, but the polar phase isn't kept in LDA", "note": "The other case's record lists a doubt on this."}, "the barrier to uniform reversal across the cation planes, in meV per formula unit": {"r²SCAN+rVV10": 17.8, "r²SCAN": 17.5, "PBEsol": 17.3, "HSE06": 17.8, "methods_agree_on_the_sign": "yes among these, but the polar phase isn't kept in LDA", "note": "The other case's record lists a doubt on this."}, "the barrier on the lowest free path found, in meV per formula unit": {"r²SCAN+rVV10": 0.8, "r²SCAN": 0.8, "PBEsol": 1.0, "HSE06": 1.5, "methods_agree_on_the_sign": "too close to tell among these, but the polar phase isn't kept in LDA", "note": "The other case's record lists a doubt on this."}, "the polarisation that reverses by the tetragonal structure, in μC/cm²": {"r²SCAN+rVV10": 0.0, "r²SCAN": 0.1, "PBEsol": 0.1, "methods_agree_on_the_sign": "too close to tell among these, but the polar phase isn't kept in LDA", "note": "The other case's record lists a doubt on this."}, "the polarisation that reverses across the cation planes, in μC/cm²": {"r²SCAN+rVV10": 0.5, "r²SCAN": 0.4, "PBEsol": 0.4, "methods_agree_on_the_sign": "yes among these, but the polar phase isn't kept in LDA", "note": "The other case's record lists a doubt on this."}}, "r²SCAN+rVV10_structure_at_the_top_by_the_tetragonal_structure": {"cell_A": [[10.439, 0.062, -0.018], [-0.039, 10.197, -0.018], [-0.039, 0.062, 10.175]], "fractional_positions": {"Mg": "0.9971 0.9938 0.0287; 0.2697 0.5395 0.2865", "Zr": "0.0009 0.0033 0.5160; 0.9877 0.2352 0.2519; 0.0029 0.2494 0.7669; 0.0001 0.4998 0.0326; 0.9884 0.5097 0.5254; 0.0068 0.7472 0.2667; 0.0069 0.7502 0.7859; 0.2555 0.0073 0.2728; 0.2542 0.9924 0.7718; 0.2200 0.2246 0.0106; 0.2514 0.2406 0.5362; 0.2611 0.5085 0.7843; 0.2395 0.7392 0.0353; 0.2365 0.7405 0.5299; 0.4839 0.0120 0.0247; 0.4917 0.0029 0.5203; 0.5037 0.2481 0.2831; 0.4972 0.2560 0.7781; 0.5102 0.5153 0.0165; 0.4916 0.5060 0.5227; 0.5127 0.7457 0.2723; 0.5085 0.7517 0.7690; 0.7564 0.9990 0.2672; 0.7651 0.0061 0.7705; 0.7361 0.2389 0.0206; 0.7423 0.2400 0.5263; 0.7593 0.5017 0.2739; 0.7629 0.5061 0.7767; 0.7485 0.7574 0.0160; 0.7447 0.7462 0.5251", "O": "0.1295 0.1073 0.1481; 0.1078 0.1478 0.3962; 0.1477 0.1144 0.6472; 0.0970 0.1127 0.8955; 0.1063 0.3555 0.1310; 0.0923 0.3554 0.5973; 0.1584 0.3536 0.8632; 0.1467 0.6099 0.1546; 0.1098 0.6184 0.4043; 0.1409 0.6122 0.6562; 0.1113 0.6114 0.9059; 0.0916 0.8500 0.1254; 0.1623 0.8755 0.3871; 0.0865 0.8628 0.6331; 0.1717 0.8456 0.8716; 0.3788 0.1582 0.1449; 0.3560 0.1330 0.4012; 0.3953 0.1334 0.6482; 0.3480 0.1276 0.8941; 0.3808 0.3895 0.3741; 0.3446 0.3832 0.6443; 0.3999 0.3830 0.9072; 0.3977 0.6205 0.1495; 0.3677 0.6551 0.4062; 0.3914 0.6271 0.6523; 0.3650 0.6368 0.9005; 0.3328 0.9015 0.1137; 0.4241 0.9059 0.3519; 0.3375 0.8899 0.6154; 0.4216 0.8989 0.8628; 0.6303 0.1167 0.1443; 0.6063 0.1143 0.3932; 0.6442 0.1082 0.6397; 0.5989 0.1236 0.8935; 0.5725 0.3693 0.1399; 0.6592 0.3600 0.3834; 0.5867 0.3568 0.6306; 0.6532 0.3763 0.8898; 0.6543 0.6198 0.1409; 0.6062 0.6068 0.3897; 0.6440 0.6098 0.6406; 0.6135 0.6246 0.8893; 0.5847 0.8606 0.1116; 0.6679 0.8507 0.3664; 0.5827 0.8494 0.6091; 0.6666 0.8616 0.8614; 0.8784 0.1210 0.1309; 0.8523 0.1346 0.3844; 0.8990 0.1333 0.6329; 0.8440 0.1574 0.8734; 0.8411 0.3737 0.1293; 0.9302 0.3928 0.3671; 0.8398 0.3866 0.6278; 0.9179 0.3984 0.8725; 0.8994 0.6184 0.1530; 0.8537 0.6293 0.3997; 0.8918 0.6373 0.6515; 0.8616 0.6347 0.9009; 0.8423 0.8689 0.1431; 0.9159 0.8903 0.3777; 0.8380 0.8927 0.6218; 0.9101 0.8916 0.8836"}}, "notes_on_the_results": {"doubts": ["In LDA the stress-free polar phase wasn't kept, so it has no film."]}, "run_times": ["tighter r²SCAN+rVV10 relaxations of the phases in our DFT code, 6 runs (94 atoms): 50 to 329 s each on 8 vCPUs (AMD EPYC 9755, Intel Xeon).", "one route's r²SCAN+rVV10 relaxations and elastic bands in our DFT code, with starts and steps from PET-MAD, 4 runs (94 atoms): 470 to 969 s each on 8 vCPUs (AMD EPYC 9755).", "a search for paths with PET-MAD, and its r²SCAN+rVV10 saddles in our DFT code, 2 runs (94 atoms): 902 to 917 s each on 16 vCPUs (AMD EPYC 9755, Intel Xeon 6975P-C).", "r²SCAN+rVV10 single points in our DFT code, with a search for lower electronic states and Bader charges (94 atoms): 807 s on 8 vCPUs (AMD EPYC).", "the phases, bands and saddle relaxed again in r²SCAN, in our DFT code, with steps from PET-MAD, 2 runs (94 atoms): 92 to 2,478 s each on 8 vCPUs (AMD EPYC, AMD EPYC 9755).", "tighter r²SCAN relaxations of the phases in our DFT code, 2 runs (94 atoms): 68 to 195 s each on 8 vCPUs (AMD EPYC, AMD EPYC 9755).", "r²SCAN single points in our DFT code, with a search for lower electronic states (94 atoms): 477 s on 8 vCPUs (AMD EPYC).", "the phases, bands and saddle relaxed again in PBEsol, in our DFT code, with steps from PET-MAD, 2 runs (94 atoms): 90 to 1,300 s each on 8 vCPUs (AMD EPYC, AMD EPYC 9755).", "tighter PBEsol relaxations of the phases in our DFT code, 2 runs (94 atoms): 62 to 201 s each on 8 vCPUs (AMD EPYC, AMD EPYC 9755).", "PBEsol single points in our DFT code, with a search for lower electronic states (94 atoms): 120 s on 8 vCPUs (AMD EPYC).", "the phases, bands and saddle relaxed again in LDA, in our DFT code, with steps from PET-MAD (94 atoms): 94 s on 8 vCPUs (AMD EPYC 9755).", "HSE06 single points in our DFT code, with a search for lower electronic states, 2 runs (94 atoms): 50 to 56 s each on one H100.", "r²SCAN+rVV10 single points in our DFT code, with a search for lower electronic states and Berry phases (94 atoms): 1,619 s on 8 vCPUs (AMD EPYC 9755).", "r²SCAN single points in our DFT code, with a search for lower electronic states and Berry phases (94 atoms): 1,655 s on 8 vCPUs (AMD EPYC 9755).", "PBEsol single points in our DFT code, with a search for lower electronic states and Berry phases (94 atoms): 384 s on 8 vCPUs (AMD EPYC 9755)."]}